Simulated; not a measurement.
{"property": "adsorption energy", "adsorbate": "O2", "adsorbate_name": "oxygen", "adsorbate_formula": "O2", "surface": "bare monoclinic ZrO₂(001)", "series": ["Adsorption of oxidants on bare monoclinic ZrO₂(001), changing the oxidant", "Adsorption of O2 on monoclinic ZrO₂(001), changing how the surface is ended"], "definition": "The energy of the slab with one adsorbate, less those of the relaxed clean slab and the free adsorbate, so that a negative one means binding. It has no zero-point, thermal or spin–orbit term.", "method": "Plane-wave PAW DFT, with a dipole correction and Gaussian smearing of 0.01 eV, extrapolated to none. r²SCAN+rVV10 relaxed the slabs at a cutoff of 570 eV with the Γ point. rev-vdW-DF2, RPBE-D3, HSE06-D3 and ωB97M-V are self-consistent single points on those structures, at 510 eV (570 for ωB97M-V). D3 is the dftd3 library's, with zero damping for RPBE and Becke–Johnson damping for HSE06. The free adsorbate is in a box, at Γ. The DFT code's cutoffs are the middle of a smooth edge, and its single points have its search for lower electronic states. Its runs with the adsorbate are spin-polarised, with a free moment.", "slab": "The slab was cut from the bulk crystal, with 4 trilayers, of which the lowest is held. Its back is bare and relaxed. Its cell has 64 O and 32 Zr, and one adsorbate on one side, which is 0.93 per nm².", "search": "The learned potential PET-MAD with D3 proposed poses from 80 starts and 24 further moves. DFT took a few steps in 21 trials, starting with 0 or 2 unpaired electrons, and went on to relax 5. The search was for the whole molecule, and didn't look for its reactions, whose products may lie much lower. Starts were put in contact, so a barrier may lie between the gas and a structure here.", "known_errors": "Against 25 measured energies of small molecules on bare MgO, TiO₂ and ZnO, r²SCAN+rVV10 passed our check. It missed them by 0.12 eV on average (20% of their mean), always binding too strongly, and changes between like cases by 0.08 eV (23%). The other methods' errors in the energies were 9% in rev-vdW-DF2, 17% in RPBE-D3, 24% in HSE06-D3 and 19% in ωB97M-V. None of those adsorbates was a radical or a reactive fragment, so this case counts as unchecked. In 76 adsorptions of molecules on silicon and, less often, its oxide and nitride, mostly weak ones, the mean differences from our values corrected to CCSD(T) were 8% (0.05 eV) for r²SCAN+rVV10, 10% for rev-vdW-DF2, 12% for ωB97M-V, 15% for RPBE-D3 and 17% for HSE06-D3. In 70 random cases, two searches that were at least as thorough as this one differed by over 0.05 eV in five (by up to 1.2 eV, or about 50%), and in a sixth only one of them found a minimum with the molecule whole. So a lower structure is missed in a few per cent or more. In 25 cases, 1.3 to 2 times the area moved the energy by 0.02 eV on average (1%), and 0.19 at most. In 27 cases on nine crystalline faces, a slab half as thick again moved it by 0.01 eV on average (1%) and 0.08 at most, but on rutile TiO₂(110) the thickness moved it by up to 0.3 eV (12%).", "notes": ["The energies here count from a higher, metastable form."], "adsorption_energy_eV": {"r²SCAN+rVV10": -0.3, "rev-vdW-DF2": -0.2, "RPBE-D3": -0.03, "HSE06-D3": -0.17, "ωB97M-V": -0.25}, "agreement": "The 5 functionals agree on the sign. They span 0.27 eV, or 90% of r²SCAN+rVV10's value.", "in_r²SCAN+rVV10": {"geometry": {"about": "A bond here is a distance within 0.4 Å of the sum of two covalent radii, or 0.3 Å with H.", "binding": "1 of its O is bonded to 1 Zr of the surface.", "bonds_to_the_surface": {"adsorbate O to surface Zr (which had bonds to 5 O)": {"ang": [2.63], "bond_index_ICOBI": [0.13]}}, "height_of_its_lowest_O_over_the_outermost_O_ang": 1.29, "its_most_changed_bonds_free_and_adsorbed_ang": {"O–O": [[1.205, 1.204]]}, "largest_move_in_the_slab_but_for_H_ang": {"O": 0.06}, "shortest_distance_to_its_periodic_images_ang": 9.74}, "parts_of_the_energy_eV": {"straining_the_slab": 0.02, "straining_the_adsorbate": 0.0, "joining_the_two_in_those_shapes": -0.32}, "rVV10's_term_within_the_whole_eV": -0.13, "bader_charges_e": {"net_on_the_adsorbate's_atoms": -0.03, "at_its_closest_bonds_before_and_after": {"adsorbate O": [0.0, -0.12], "surface Zr (which had bonds to 5 O)": [2.61, 2.62]}}, "dipole_of_the_free_adsorbate_debye": 0.0, "shift_of_the_vacuum_level_on_adsorption_eV": -0.26, "moments_muB": {"free_adsorbate": 2.0, "clean_slab": 0.0, "slab_with_the_adsorbate": 2.0, "of_which_on_the_adsorbate_by_hirshfeld": 1.92}, "vibrations": {"about": "Harmonic and unscaled. The slab is fixed but for atoms bonded to the adsorbate (unless 6.5 or more times as heavy as their partner), so some modes are partly the slab's. The zero-point change is with all of it fixed. The adsorbed list has only modes with over 12% of their kinetic energy on the adsorbate. Modes against the surface are rough, and those under 100 cm⁻¹ aren't listed.", "free_per_cm": [1627], "adsorbed_per_cm": [1598, 166, 126], "change_of_zero_point_energy_on_adsorption_eV": 0.03}, "other_relaxed_structures": [{"binding": "1 of its O is bonded to 2 Zr of the surface; 1 of its O is bonded to 1 O of the surface. Within the slab 1 Zr–O bond opened and 1 Zr–O bond formed.", "closest_bonds": ["adsorbate O to surface Zr (which had bonds to 5 O), 2.23 Å", "adsorbate O to surface Zr (which had bonds to 6 O), 2.41 Å"], "moment_muB": 0.0, "energy_from_the_same_zero_eV": -0.25}], "structure": {"about": "In Å, from the slab's nearest atom, with z along the outward normal.", "cell_ang": [[10.255, 0.0, 0.0], [0.0, 10.464, 0.0], [0.0, 0.0, 27.0]], "adsorbate": ["O -0.97 -1.34 2.04", "O -1.54 -0.96 3.03"], "nearest_atoms_of_the_slab": ["Zr 0.00 0.00 0.00", "O -1.23 1.32 0.88", "O 1.57 -1.28 0.61", "O -1.25 -4.00 0.88", "Zr -2.41 -2.65 -0.20", "O -3.63 -1.30 0.64", "O -0.85 -1.54 -1.10", "O -1.12 1.00 -1.73", "O 1.28 1.28 -0.80", "O 1.28 -3.95 -0.80"]}}, "orbital_levels_from_the_vacuum_eV": {"about": "A thin slab's edges differ from a thick crystal's, and may be those of either face. An empty level within 1.2 eV of the vacuum is left out.", "r²SCAN+rVV10": {"clean_slab_over_the_whole_zone": {"highest_filled": -7.34, "lowest_empty": -3.36}, "free_adsorbate": {"highest_filled": -7.38, "lowest_empty": -3.94}, "with_the_adsorbate_on_the_mesh": {"highest_filled": -7.08, "lowest_empty": -5.27, "shares_of_those_on_the_adsorbate": [0.0, 0.93]}}, "HSE06": {"clean_slab_over_the_whole_zone": {"highest_filled": -8.05, "lowest_empty": -2.99}, "free_adsorbate": {"highest_filled": -8.58, "lowest_empty": -3.29}, "with_the_adsorbate_on_the_mesh": {"highest_filled": -7.77, "lowest_empty": -4.61, "shares_of_those_on_the_adsorbate": [0.0, 0.92]}}}, "runs_below": "They are those on the slab with its adsorbate, and any that ran out of memory. The references' had like inputs, and are left out with their warnings. The first steps were stopped after six on purpose, which the DFT code can call a failure.", "run_times": ["search for poses with the learned potential PET-MAD-S 1.6.0 and D3 (98 atoms): 382 s on 16 vCPUs (Intel Xeon).", "r²SCAN+rVV10 first steps from several poses in the DFT code, 5 runs (98 atoms): 219 to 723 s each on 8 vCPUs (AMD EPYC, Intel Xeon).", "r²SCAN+rVV10 relaxation, 3 runs (98 atoms): 87 to 539 s each on 8 vCPUs (AMD EPYC, Intel Xeon).", "r²SCAN+rVV10 forces at displaced structures, for vibrations, in the DFT code (98 atoms): 991 s on 8 vCPUs (Intel Xeon).", "r²SCAN+rVV10 single point, 3 runs (98 atoms): 187 to 421 s each on 8 vCPUs (Intel Xeon).", "rev-vdW-DF2 and RPBE single points (98 atoms): 613 s on 8 vCPUs (AMD EPYC).", "HSE06 single point (98 atoms): 984 s on 8 vCPUs (AMD EPYC).", "run in the DFT code that needed more memory: 1,765 s on 8 vCPUs (AMD EPYC).", "ωB97M-V single point (98 atoms): 3,868 s on 16 vCPUs (Intel Xeon)."]}